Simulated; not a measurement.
{"material": "amorphous SiO₂/largely crystalline HfO₂ with an oxide layer of 75% Li and 25% V", "family": "dipole layers between amorphous silica and largely crystalline hafnia", "design": {"dopant": "V", "codopant": "Li", "share": 75}, "added_cations_1e14_per_cm2": {"Li": 5.44, "V": 1.81}, "method": "Learned potentials made this structure. NEP89 quenched the two films, and PET-MAD relaxed them, and then, with every mass set to 25 u, melted the middle of the stack at 5000 K, held it at 3200 K for 4.5 ps, cooled it to 1400 K in 9 ps and then to 100 K, and relaxed it. r²SCAN at 500 eV (PAW, Γ point, dipole correction) then relaxed it for up to 12 steps, towards 0.12 eV/Å. Atoms tagged 0 stayed where the potentials put them, and those tagged 2 moved as one body. The undoped stacks' and crystalline oxides' values were calculated beforehand in the DFT code, with the same PAW files. A threshold shift is the vacuum step of a blank, which is the same stack with a layer of HfO₂, less this stack's.", "check_against_measurements": "This method missed its check: for six elements, differences between mean shifts were 0.32 V off, where 0.25 was allowed and predicting no change gives 0.44. That supports a large change's direction, and not its size. The other quantities are unchecked. No measured shift was compared for Li. No measured shift was compared for V.", "limits": "There is no silicon channel, gate metal or fixed charge, and the layer was put at the interface by hand. The potentials have no explicit long-range electrostatics. PET-MAD's energies favour large dipoles more than r²SCAN's do, so it probably exaggerates differences between layers. The slab's free faces can set its gap. The melt's height is fixed by an assumed volume for each oxide, which the added thickness mostly repeats.", "note": "This is one small glass. Its step scatters from glass to glass by 0.6 to 1.2 V, depending on the layer, so only the mean of many is a prediction. A state's shares are as the DFT code divides it among the atoms, and another division would give other shares.", "zero_of_the_shifts": "The blank only adds HfO₂ to HfO₂, which should shift nothing, yet its vacuum step lies 0.26 ± 0.05 V from that of the stack with no layer, for an unknown cause. So the zero of these shifts is unsure by about that much, and those from the blank were mostly more negative than the measured ones.", "threshold_shift_of_all_cells_V": {"mean": -0.813, "standard_error": 0.087, "cells": 126, "mean_from_the_stack_with_no_layer": -0.547}, "r2SCAN": {"vacuum_step_hafnia_less_silica_eV": -1.171, "slab_gap_eV": 2.713, "highest_filled_state_shares": {"Si": 0.0, "O": 0.94, "Hf": 0.02, "V": 0.03, "Li": 0.0}, "lowest_empty_state_shares": {"Si": 0.0, "O": 0.24, "Hf": 0.04, "V": 0.72, "Li": 0.0}, "threshold_shift_V": -0.851, "largest_force_left_eV_per_angstrom": 0.388, "dopants": {"Li": {"effective_coordination_number": 3.32, "oxygen_bond_angstrom": 1.989, "share_of_its_oxygens_on_Si": 0.74, "share_of_its_oxygens_on_Hf": 0.37}, "V": {"effective_coordination_number": 3.5, "oxygen_bond_angstrom": 1.706, "share_of_its_oxygens_on_Si": 0.0, "share_of_its_oxygens_on_Hf": 0.75}}, "Si_O_Si_bridges": 43, "oxygens_on_one_Si": 10, "O_O_bonds": 0}, "structure_from_the_learned_potentials": {"cell_angstrom": [10.5, 10.5, 28.0], "elements": "Si O Si O Si O Si Si O O O Si O Si O O O Si O O O O Si O Si O O O O Si O O O O O O Si Si Si Si Si O O O O O Si O O O O O O O O O Si O O O Si Si O O O Si O Si O O Si Si O O Hf Hf O O Hf O Hf O O O O Hf Hf O Hf O Hf O O Hf O O O O O Hf O Hf O O O O Hf O O O O Hf O O Hf O O Hf Hf O O Hf O Hf Hf O Hf O O O Hf O O O Hf O O O O O O Hf Hf O V O O Li Li O O O Li Li Li O V Li O O", "tags": "0101000011111101111111011001100100101110100001111000001000010100110100101212211221211221122211122111212111112212111122111222121212212212221212221111111111111111", "positions_angstrom": [[3.743, 9.258, 7.401], [1.846, 0.4, 12.877], [0.996, 9.025, 6.559], [3.748, 3.954, 10.741], [5.669, 6.847, 7.567], [3.729, 0.395, 7.614], [1.188, 6.043, 6.24], [9.689, 3.949, 6.008], [9.002, 9.173, 12.478], [3.963, 9.532, 12.151], [7.836, 3.251, 12.504], [8.703, 0.886, 9.412], [1.593, 7.358, 10.379], [10.438, 4.706, 11.556], [6.398, 7.084, 8.992], [6.941, 6.88, 16.69], [9.217, 5.287, 15.62], [6.676, 3.904, 11.589], [0.261, 4.441, 9.963], [8.555, 9.846, 9.925], [5.922, 2.581, 10.974], [1.263, 5.387, 12.169], [3.985, 4.706, 6.361], [10.438, 3.232, 12.349], [3.982, 4.673, 12.266], [5.349, 4.508, 5.435], [6.988, 3.467, 7.269], [9.014, 1.744, 10.736], [4.571, 10.392, 17.176], [10.188, 5.199, 8.674], [9.614, 4.097, 7.636], [9.226, 1.107, 13.38], [8.946, 6.193, 8.959], [3.477, 3.138, 6.6], [3.574, 6.217, 11.781], [4.702, 2.614, 8.681], [2.389, 0.443, 14.466], [8.777, 10.085, 13.875], [4.459, 2.532, 10.299], [4.295, 1.884, 7.297], [9.106, 2.272, 12.268], [2.595, 9.152, 6.252], [4.532, 5.652, 7.612], [8.241, 4.316, 5.303], [0.747, 9.041, 8.17], [3.978, 0.702, 14.285], [2.022, 6.801, 11.913], [7.742, 7.574, 10.99], [9.169, 5.584, 11.721], [8.18, 1.117, 6.265], [0.695, 7.567, 5.893], [9.844, 1.242, 8.274], [0.072, 10.287, 6.071], [0.232, 5.026, 5.422], [1.754, 9.95, 10.519], [2.716, 5.594, 5.836], [6.854, 4.629, 6.118], [5.634, 1.477, 6.484], [7.288, 1.22, 8.676], [6.567, 9.845, 11.849], [9.772, 1.103, 6.623], [7.87, 9.175, 11.253], [5.046, 8.304, 7.064], [3.22, 8.6, 8.794], [7.017, 4.926, 10.358], [7.62, 6.373, 9.902], [6.85, 6.189, 6.627], [1.741, 8.721, 9.471], [0.929, 5.877, 7.851], [10.278, 2.436, 5.824], [2.851, 0.031, 11.602], [7.044, 1.832, 7.18], [7.458, 6.652, 13.955], [3.104, 3.413, 20.684], [5.393, 9.902, 13.597], [1.855, 6.905, 22.271], [5.958, 5.159, 22.694], [9.922, 9.369, 14.772], [5.472, 8.518, 16.994], [0.708, 5.156, 22.697], [1.855, 3.407, 22.27], [9.346, 1.692, 19.097], [8.353, 3.406, 20.685], [4.313, 1.708, 18.968], [1.729, 5.375, 18.689], [9.767, 8.655, 21.166], [7.105, 3.407, 22.271], [3.294, 3.941, 13.479], [8.28, 3.494, 18.56], [0.71, 8.656, 22.691], [4.517, 8.659, 21.166], [5.632, 10.409, 20.881], [4.241, 5.128, 19.076], [0.518, 8.723, 16.426], [1.601, 6.872, 16.54], [0.71, 1.658, 22.694], [8.352, 6.91, 20.684], [1.847, 8.893, 18.113], [2.073, 9.573, 15.302], [8.605, 10.319, 18.584], [3.151, 5.161, 22.643], [8.237, 7.066, 18.499], [0.381, 6.904, 20.881], [4.273, 8.617, 19.003], [7.284, 10.117, 14.436], [6.359, 4.635, 15.551], [5.528, 5.04, 17.431], [4.015, 3.754, 16.924], [0.383, 3.408, 20.88], [3.101, 10.406, 20.683], [9.525, 8.627, 19.166], [9.768, 5.155, 21.168], [9.587, 5.166, 18.832], [10.115, 10.439, 17.196], [0.384, 1.869, 16.852], [1.301, 3.694, 16.942], [8.402, 1.661, 22.642], [1.854, 10.406, 22.268], [0.249, 5.425, 17.092], [7.111, 0.717, 17.565], [5.017, 8.579, 15.021], [9.768, 1.658, 21.167], [5.959, 1.657, 22.696], [7.103, 6.908, 22.27], [3.134, 10.449, 18.592], [3.152, 8.657, 22.641], [2.843, 7.031, 18.454], [3.152, 1.659, 22.636], [7.112, 8.772, 18.281], [8.399, 5.158, 22.639], [4.517, 5.159, 21.167], [6.37, 3.122, 18.033], [8.403, 8.658, 22.643], [8.352, 10.409, 20.685], [2.81, 3.564, 18.449], [5.631, 3.408, 20.882], [3.102, 6.908, 20.684], [5.96, 8.66, 22.693], [9.263, 3.012, 16.918], [0.379, 10.406, 20.881], [9.664, 7.309, 17.084], [4.52, 1.657, 21.165], [7.106, 10.408, 22.272], [5.631, 6.91, 20.879], [7.598, 5.833, 15.337], [3.541, 1.321, 10.843], [4.362, 6.832, 17.122], [8.685, 7.016, 12.632], [3.652, 5.661, 9.721], [7.121, 5.325, 18.686], [1.783, 7.809, 13.086], [5.611, 1.931, 15.815], [0.59, 9.189, 13.064], [1.604, 3.153, 13.614], [4.448, 3.369, 14.965], [1.838, 1.543, 18.248], [5.653, 1.56, 17.358], [2.948, 7.928, 14.62], [5.598, 4.682, 12.51], [1.466, 1.622, 15.134]]}, "structure_after_r2SCAN": {"cell_angstrom": [10.5, 10.5, 28.0], "elements": "Si O Si O Si O Si Si O O O Si O Si O O O Si O O O O Si O Si O O O O Si O O O O O O Si Si Si Si Si O O O O O Si O O O O O O O O O Si O O O Si Si O O O Si O Si O O Si Si O O Hf Hf O O Hf O Hf O O O O Hf Hf O Hf O Hf O O Hf O O O O O Hf O Hf O O O O Hf O O O O Hf O O Hf O O Hf Hf O O Hf O Hf Hf O Hf O O O Hf O O O Hf O O O O O O Hf Hf O V O O Li Li O O O Li Li Li O V Li O O", "tags": "0101000011111101111111011001100100101110100001111000001000010100110100101212211221211221122211122111212111112212111122111222121212212212221212221111111111111111", "positions_angstrom": [[3.743, 9.258, 7.401], [1.684, 0.798, 12.67], [0.996, 9.025, 6.559], [3.757, 4.336, 10.54], [5.669, 6.847, 7.567], [3.729, 0.395, 7.614], [1.188, 6.043, 6.24], [9.689, 3.949, 6.008], [8.965, 9.4, 12.506], [3.925, 10.084, 11.907], [7.66, 3.43, 12.495], [8.716, 1.009, 9.425], [1.422, 7.561, 10.385], [10.288, 4.957, 11.514], [6.398, 7.084, 8.992], [7.309, 7.742, 16.193], [9.782, 6.252, 14.795], [6.494, 4.075, 11.602], [0.293, 4.554, 10.015], [8.703, 9.999, 9.973], [5.668, 2.727, 11.111], [0.938, 5.813, 12.268], [3.985, 4.706, 6.361], [10.242, 3.545, 12.374], [3.871, 4.98, 12.108], [5.349, 4.508, 5.435], [6.988, 3.467, 7.269], [8.943, 1.996, 10.691], [4.991, 11.268, 16.63], [10.188, 5.199, 8.674], [9.614, 4.097, 7.636], [9.033, 1.361, 13.337], [8.946, 6.193, 8.959], [3.477, 3.138, 6.6], [3.396, 6.5, 11.694], [4.702, 2.614, 8.681], [2.332, 1.119, 14.173], [8.696, 10.34, 13.876], [4.312, 2.814, 10.229], [4.295, 1.884, 7.297], [8.966, 2.518, 12.23], [2.595, 9.152, 6.252], [4.532, 5.652, 7.612], [8.241, 4.316, 5.303], [0.747, 9.041, 8.17], [3.907, 1.452, 13.929], [1.878, 7.106, 11.921], [7.743, 7.8, 10.886], [8.936, 5.763, 11.476], [8.18, 1.117, 6.265], [0.695, 7.567, 5.893], [9.844, 1.242, 8.274], [0.072, 10.287, 6.071], [0.232, 5.026, 5.422], [1.7, 10.167, 10.354], [2.716, 5.594, 5.836], [6.854, 4.629, 6.118], [5.634, 1.477, 6.484], [7.288, 1.22, 8.676], [6.635, 10.194, 11.739], [9.772, 1.103, 6.623], [7.895, 9.358, 11.232], [5.046, 8.304, 7.064], [3.22, 8.6, 8.794], [6.877, 5.002, 10.333], [7.684, 6.414, 9.999], [6.85, 6.189, 6.627], [1.727, 8.844, 9.447], [0.929, 5.877, 7.851], [10.278, 2.436, 5.824], [2.67, 0.432, 11.408], [7.044, 1.832, 7.18], [7.566, 7.303, 13.531], [3.504, 4.325, 20.158], [5.311, 10.571, 13.259], [2.255, 7.817, 21.745], [6.358, 6.072, 22.168], [9.908, 9.774, 14.753], [5.9, 9.376, 16.318], [1.109, 6.068, 22.171], [2.256, 4.319, 21.745], [9.749, 2.635, 18.514], [8.753, 4.319, 20.159], [4.704, 2.573, 18.437], [2.115, 6.157, 18.221], [10.167, 9.567, 20.64], [7.505, 4.32, 21.745], [3.084, 4.244, 13.233], [8.59, 4.442, 18.095], [1.111, 9.568, 22.165], [4.918, 9.571, 20.64], [6.032, 11.321, 20.355], [4.628, 5.998, 18.545], [0.711, 9.481, 16.369], [1.945, 7.731, 16.221], [1.11, 2.57, 22.168], [8.752, 7.822, 20.158], [2.209, 9.732, 17.844], [2.111, 10.29, 15.076], [8.89, 11.22, 18.079], [3.552, 6.073, 22.117], [8.523, 7.943, 18.045], [0.781, 7.816, 20.355], [4.686, 9.505, 18.486], [7.199, 10.313, 14.518], [7.099, 5.328, 15.294], [5.907, 5.9, 16.873], [4.446, 4.541, 16.392], [0.783, 4.32, 20.354], [3.502, 11.319, 20.157], [9.951, 9.535, 18.562], [10.168, 6.068, 20.642], [9.943, 6.035, 18.456], [10.398, 11.364, 16.758], [0.647, 2.769, 16.627], [1.778, 4.479, 16.446], [8.802, 2.573, 22.116], [2.254, 11.318, 21.742], [0.613, 6.147, 16.698], [7.5, 1.659, 16.99], [4.843, 9.25, 14.564], [10.168, 2.57, 20.641], [6.36, 2.57, 22.17], [7.504, 7.82, 21.744], [3.56, 11.274, 18.074], [3.552, 9.57, 22.115], [3.253, 7.849, 17.968], [3.552, 2.571, 22.11], [7.484, 9.686, 17.762], [8.799, 6.071, 22.113], [4.918, 6.071, 20.641], [6.717, 3.974, 17.56], [8.803, 9.57, 22.117], [8.752, 11.321, 20.159], [3.242, 4.382, 17.943], [6.032, 4.32, 20.356], [3.503, 7.82, 20.158], [6.361, 9.572, 22.168], [9.763, 4.268, 16.505], [0.779, 11.319, 20.355], [9.946, 7.893, 16.7], [4.92, 2.57, 20.639], [7.506, 11.32, 21.746], [6.031, 7.822, 20.354], [8.113, 6.653, 14.9], [3.163, 1.786, 10.66], [4.774, 7.681, 16.632], [9.061, 7.336, 12.459], [3.666, 6.091, 9.617], [7.441, 6.209, 18.219], [1.773, 8.221, 13.01], [5.955, 2.738, 15.204], [0.599, 9.605, 13.155], [1.332, 3.909, 13.645], [4.283, 3.631, 14.582], [2.216, 2.381, 17.838], [6.016, 2.46, 16.782], [2.975, 8.535, 14.504], [5.459, 4.955, 12.496], [1.453, 2.327, 14.817]]}, "run_times": ["melt and quench of 2 cells with the learned potential PET-MAD, 64 runs (160 atoms): 2,052 to 5,844 s each on 4 vCPUs (AMD EPYC, Intel Xeon).", "r²SCAN relaxation, 127 runs (160 atoms): 99 to 671 s each on 16 vCPUs (AMD EPYC, Intel Xeon).", "HSE06 single point, 4 runs (160 atoms): 463 to 882 s each on 16 vCPUs (AMD EPYC, Intel Xeon)."]}